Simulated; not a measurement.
{"formula": "LiEu2(CN2)Br3", "space_group": "Fd-3m", "property": "Bader charges", "method": {"name": "r²SCAN, with Bader's analysis of the density", "program": "our DFT code", "known_error": "In our tests on over 100 crystals, our DFT code's and VASP's mean charges of an element differed by 0.01 e in the median, and by about 0.3 e at most, in perchlorates, where our DFT code's match a calculation with all the electrons."}, "notes": ["A Bader charge is not an oxidation state: in a salt it's usually smaller, and in an alloy it also counts how the atoms share the space.", "Our own script averages the atoms' charges, and gives any maximum of the density on a bond between two like atoms of a non-metal or metalloid to those atoms.", "The remaining notes are on the crystal's structure and ground state.", "r²SCAN can make the volume of a compound of divalent Eu 5% too small.", "r²SCAN puts europium's filled 4f states too high, so the real gap may be much wider than r²SCAN's.", "r²SCAN can choose the wrong magnetic order, or give one to a crystal that really has none."], "structure": {"origin_choice": 2, "cell": {"a": 14.504}, "sites": [["Li", "16c", 0, 0, 0], ["Eu", "32e", 0.2781, 0.2781, 0.2781], ["C", "16d", 0.5, 0.5, 0.5], ["N", "32e", 0.4512, 0.4512, 0.4512], ["Br", "48f", 0.3224, 0.125, 0.125]], "relaxed_in": "r²SCAN", "starting_structure": "a calculated one from the Materials Project"}, "values": {"mean_charges_e": {"Li": 0.91, "Eu": 1.58, "C": 1.73, "N": -1.64, "Br": -0.84}, "mean_basin_volumes_Å3": {"Li": 4.0, "Eu": 20.0, "C": 6.3, "N": 15.6, "Br": 36.3}}, "ground_state": {"method": "r²SCAN", "program": "our DFT code", "energy_above_hull_meV_per_atom": 0, "magnetic_order": "ferromagnetic"}, "run_times": {"this_property": ["Our DFT code, r²SCAN single point with Bader charges (36 atoms, 4×4×4 k-mesh, spin-polarised): 86 s on 16 vCPUs (AMD EPYC)."]}}